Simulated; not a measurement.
{"layers_of": "CH3C", "formula": "C2H3", "series": "Only the coverage changes.", "face": "δ-Ni₂Si(100)", "about": "Part of a network of reactions for the thermal atomic layer deposition of Ni2Si on itself. The slab was cut from the crystal at rev-vdW-DF2's lattice (a = 5.016, b = 3.715, c = 7.040 Å), and is 6.9 Å thick, with its lowest 44% of atoms held and Ni outermost. In rev-vdW-DF2 it had the lowest surface energy, by only 1 to 3%, of 57 endings of 9 low-index faces that aren't polar, each in its smallest cell, at chemical potentials midway between those of the film's equilibria with its two neighbouring solids. In rev-vdW-DF2's tests of this slab with Cl, CO and an adatom, a finer k-mesh than the energies' moved an energy of adsorption by up to 0.007 eV (0.5%), a wider cell (where the site was the same) by 0.009 eV (0.7%), and more held layers by 0.07 eV (5.0%), where the percentages are of those energies' mean size. The film is taken to be this form of the crystal, though it may grow in another, or be amorphous.", "method": "Plane-wave PAW DFT in our DFT code. rev-vdW-DF2 made the structures and vibrations, from starts that learned potentials proposed, and r²SCAN+rVV10, optB88-vdW and RPBE are single points on those structures. optB88-vdW is close kin to rev-vdW-DF2, so their agreement shows little. RPBE has no dispersion, so it binds large fragments too weakly, to the slab and to each other. A star marks what is adsorbed. Energies are electronic, with no zero-point energy unless they say so. PET-MAD ran with D3 dispersion. The slab is Ni48Si24, with its lowest 32 atoms held, in a cell of 1.05 nm² by 25 Å, with a dipole correction. Its k-mesh is 2×2 shifted for structures and 3×3 for energies, which are extrapolated from a Gaussian smearing of 0.2 eV. Each energy had a search for lower electronic states. rev-vdW-DF2's also tested for a magnet, and the other methods have spin only where it found one. Each layer is the lowest that was found with every copy whole and touching the slab, and with no atom of the slab over about 1.8 Å from its site. It has to repeat with the cell, so an order that doesn't fit is missed. Copies may not come within bonding distance, of about 1.25 single bonds, except by metal, Si or B atoms, or as bare P. Nothing here tests a layer against breaking up, or against a compound of the film.", "known_errors": ["Against 9 binding energies of H, O and small molecules on Ru, Rh and Ir, derived from measurements, the mean absolute error was 0.33 eV (29% of the mean size) in rev-vdW-DF2, 0.49 (43%) in r²SCAN+rVV10, 0.33 (29%) in optB88-vdW and 0.29 (25%) in RPBE. In rev-vdW-DF2, all of them were too strong. RPBE's error is mostly that of NH₃ and two alkanes, which it binds too weakly or not at all. In rev-vdW-DF2, 7 differences between them of over 0.2 eV (0.61 on average) were 25% off, and 100% had the right sign. So rev-vdW-DF2 missed our pass mark (0.2 eV and 25%, with differences under 50% off and 85% right in sign). Trends between faces are barely tested. No measured case had a halogen, a precursor or a large ligand, or was on Mo or a compound.", "Against the 7 densest layers seen in vacuum on Ru and Rh, the mean absolute error was 0.10 of a layer (17% of the mean size) in rev-vdW-DF2, 0.14 (23%) in r²SCAN+rVV10, 0.10 (17%) in optB88-vdW and 0.08 (14%) in RPBE. Ours end where one more molecule binds by under 30 kT, partly at assumed temperatures, and Cl's and Br's were 56% and 31% too dense in rev-vdW-DF2, though slow sticking may limit the measured ones. Against 2 measured falls of binding with coverage on Ru, the mean absolute error was 0.18 eV (41% of the mean size) in rev-vdW-DF2, 0.15 (34%) in r²SCAN+rVV10, 0.18 (40%) in optB88-vdW and 0.07 (16%) in RPBE. So rev-vdW-DF2 met our pass mark (20% in the layers, and 0.2 eV and 50% in the falls). No measured case was of a large ligand, or on Mo or a compound.", "For 42 random fragments and faces, a search twice as long from another seed differed by 0.010 eV a copy on average over 216 counts (4% of their mean change with coverage), and 0.24 at worst, where no atom of the slab had moved by over 0.8 Å. Where one had, it was 0.037 eV a copy on average over 69 counts (11% of their mean change with coverage), and 0.23 at worst.", "In 54 random cases with no spin in the narrower cells, VASP's r²SCAN+rVV10 gave the changes in a copy's mean energy with coverage within 0.011 eV of this program's on average (2.4% of their mean size), and 0.05 eV at worst."], "search": "At each count the learned potential PET-MAD began 80 to 112 relaxations, of ordered and random arrangements and of changes to the lowest. Another learned potential also ranked the lowest, with short anneals. DFT relaxed up to 5 of each count, and a lower one may exist.", "reaction": "2 CH4(g) → CH3C* + 2.5 H2(g)", "how_to_read": "A further copy's energy is the mean for those added since the row before. Structures have z from the clean slab's highest atom, and leave out H. Distances between copies leave out H. Only the last listed copy vibrates, with everything else still, and it needn't be a typical one.", "clean_face_in_rev-vdW-DF2": {"sides_Å": [[10.24, 0.0], [-0.55, 10.22]], "repeats_of_its_smallest_cell": 4, "work_function_eV": 4.95, "highest_atoms_Å": "Ni 7.19 0.84 -2.36; Ni 4.50 3.40 -2.36; Ni 9.34 8.51 -2.36; Ni 1.80 5.95 -2.36; Ni 5.19 6.83 -1.86; Ni 2.49 9.38 -1.86; Ni 7.89 4.27 -1.86; Ni 0.35 1.72 -1.85; Ni 6.86 8.59 -1.33; Ni 4.71 0.92 -1.33; Ni 9.55 6.03 -1.33; Ni 2.01 3.48 -1.33; Si 8.38 10.20 -0.63; Si 6.24 2.53 -0.63; Si 0.85 7.64 -0.63; Si 3.54 5.09 -0.63; Si 4.67 8.98 -0.65; Si 2.52 1.31 -0.65; Si 7.36 6.42 -0.64; Si -0.17 3.87 -0.65; Ni 3.08 7.30 -0.69; Ni 0.39 9.86 -0.69; Ni 5.78 4.75 -0.69; Ni 8.47 2.20 -0.69; Ni 6.74 0.36 0.00; Ni 4.04 2.91 0.00; Ni 8.88 8.02 0.00; Ni 1.34 5.47 0.00"}, "layers": [{"copies": 1, "per_nm²": 1.0, "each_further_copy_eV": {"rev-vdW-DF2": 2.02, "r²SCAN+rVV10": 2.04, "optB88-vdW": 2.13, "RPBE": 2.81, "range": "0.79 eV, 35% of their mean size (0.11 eV without RPBE)", "signs": "agree"}, "in_rev-vdW-DF2": {"copies_by_their_bonds": {"C to 1 Ni; C to 3 Ni and 1 Si": 1}, "bonds_to_the_slab_Å": {"C–Ni": "1.89 to 2.26", "C–Si": "1.90"}, "mean_bader_charge_e": -0.93, "work_function_eV": 4.45, "largest_move_of_a_slab_atom_Å": 0.27, "the_last_copy's_wavenumbers_cm-1": "135 188 315 348 389 523 951 969 1063 1302 1370 1451 2382 2950 3010", "structure_Å": "C 2.77 4.24 0.53; C 2.17 4.47 1.89"}}, {"copies": 2, "per_nm²": 1.9, "each_further_copy_eV": {"rev-vdW-DF2": 2.16, "r²SCAN+rVV10": 2.16, "optB88-vdW": 2.29, "RPBE": 2.95, "range": "0.79 eV, 33% of their mean size (0.13 eV without RPBE)", "signs": "agree"}, "mean_of_all_copies_eV": {"rev-vdW-DF2": 2.09, "r²SCAN+rVV10": 2.1, "optB88-vdW": 2.21, "RPBE": 2.88}, "in_rev-vdW-DF2": {"copies_by_their_bonds": {"C to 1 Ni; C to 3 Ni and 1 Si": 2}, "bonds_to_the_slab_Å": {"C–Ni": "1.88 to 2.27", "C–Si": "1.91"}, "to_the_nearest_other_copy_Å": "6.93", "mean_bader_charge_e": -0.93, "work_function_eV": 4.01, "largest_move_of_a_slab_atom_Å": 0.23, "the_last_copy's_wavenumbers_cm-1": "133 180 306 346 381 526 948 968 1060 1307 1364 1445 2405 2944 3002", "structure_Å": "C 2.75 4.22 0.58; C 2.13 4.44 1.92; C 7.59 9.33 0.58; C 6.97 9.55 1.92"}}, {"copies": 3, "per_nm²": 2.9, "each_further_copy_eV": {"rev-vdW-DF2": 2.55, "r²SCAN+rVV10": 2.78, "optB88-vdW": 2.51, "RPBE": 3.17, "range": "0.66 eV, 24% of their mean size (0.27 eV without RPBE)", "signs": "agree"}, "mean_of_all_copies_eV": {"rev-vdW-DF2": 2.24, "r²SCAN+rVV10": 2.33, "optB88-vdW": 2.31, "RPBE": 2.98}, "in_rev-vdW-DF2": {"copies_by_their_bonds": {"C to 1 Ni; C to 3 Ni and 1 Si": 2, "C to 2 Ni and 1 Si": 1}, "bonds_to_the_slab_Å": {"C–Ni": "1.89 to 2.29", "C–Si": "1.83 to 1.90"}, "to_the_nearest_other_copy_Å": "3.69 to 4.79", "mean_bader_charge_e": -0.96, "work_function_eV": 3.88, "largest_move_of_a_slab_atom_Å": 0.3, "the_last_copy_is_bonded": "C to 1 Ni; C to 3 Ni and 1 Si", "the_last_copy's_wavenumbers_cm-1": "129 162 312 336 380 550 952 965 1060 1312 1358 1435 2437 2937 2999", "structure_Å": "C 7.27 1.93 1.02; C 7.55 2.16 2.47; C 10.25 6.83 0.50; C 9.66 7.08 1.85; C 2.68 4.27 0.54; C 2.91 3.70 1.91"}}, {"copies": 4, "per_nm²": 3.8, "each_further_copy_eV": {"rev-vdW-DF2": 2.61, "r²SCAN+rVV10": 2.63, "optB88-vdW": 2.71, "RPBE": 3.72, "range": "1.11 eV, 38% of their mean size (0.10 eV without RPBE)", "signs": "agree"}, "mean_of_all_copies_eV": {"rev-vdW-DF2": 2.34, "r²SCAN+rVV10": 2.4, "optB88-vdW": 2.41, "RPBE": 3.16}, "in_rev-vdW-DF2": {"copies_by_their_bonds": {"C to 1 Ni; C to 3 Ni and 1 Si; H to 1 Ni": 2, "C to 3 Ni and 1 Si": 2}, "bonds_to_the_slab_Å": {"C–Ni": "1.86 to 2.22", "C–Si": "1.87 to 1.89", "H–Ni": "1.81"}, "to_the_nearest_other_copy_Å": "4.62", "mean_bader_charge_e": -1.0, "work_function_eV": 3.71, "largest_move_of_a_slab_atom_Å": 0.31, "the_last_copy_is_bonded": "C to 3 Ni and 1 Si", "the_last_copy's_wavenumbers_cm-1": "160 187 190 297 465 491 982 997 1035 1335 1399 1423 2890 2948 2959", "structure_Å": "C 7.60 9.32 0.61; C 6.95 9.55 1.93; C 7.34 3.68 0.15; C 7.75 4.09 1.55; C 2.76 4.21 0.61; C 2.10 4.44 1.93; C 1.95 8.79 0.15; C 2.36 9.20 1.55"}}, {"copies": 6, "per_nm²": 5.7, "mean_of_all_copies_eV": {"rev-vdW-DF2": 2.4, "r²SCAN+rVV10": 2.52, "optB88-vdW": 2.42, "RPBE": 3.19}, "in_rev-vdW-DF2": {"copies_by_their_bonds": {"C to 2 Ni and 1 Si": 3, "C to 3 Ni and 1 Si": 2, "C to 1 Ni; C to 3 Ni and 1 Si": 1}, "bonds_to_the_slab_Å": {"C–Ni": "1.87 to 2.35", "C–Si": "1.83 to 2.01"}, "to_the_nearest_other_copy_Å": "2.78 to 3.76", "mean_bader_charge_e": -0.93, "work_function_eV": 3.69, "largest_move_of_a_slab_atom_Å": 0.89, "the_last_copy_is_bonded": "C to 3 Ni and 1 Si", "the_last_copy's_wavenumbers_cm-1": "134 186 240 298 323 419 950 970 1053 1319 1393 1404 2882 2935 2950", "structure_Å": "C 2.64 4.32 0.57; C 2.65 3.81 1.99; C 5.43 1.76 0.52; C 5.66 1.29 1.93; C 9.96 5.02 0.62; C 9.26 5.07 1.93; C 9.53 9.76 0.99; C 9.71 10.41 2.32; C 7.70 7.70 0.63; C 6.97 7.91 1.92; C 1.44 7.52 0.71; C 1.96 8.01 2.03"}}, {"copies": 7, "per_nm²": 6.7, "mean_of_all_copies_eV": {"rev-vdW-DF2": 2.41, "r²SCAN+rVV10": 2.56, "optB88-vdW": 2.4, "RPBE": 3.2}, "in_rev-vdW-DF2": {"copies_by_their_bonds": {"C to 2 Ni and 1 Si": 6, "C to 2 Ni": 1}, "bonds_to_the_slab_Å": {"C–Ni": "1.77 to 2.17", "C–Si": "1.80 to 1.88"}, "to_the_nearest_other_copy_Å": "2.97 to 3.41", "mean_bader_charge_e": -0.87, "work_function_eV": 3.82, "largest_move_of_a_slab_atom_Å": 0.62, "the_last_copy_is_bonded": "C to 2 Ni", "the_last_copy's_wavenumbers_cm-1": "80 136 194 261 421 464 880 948 1163 1302 1369 1391 2886 2943 2981", "structure_Å": "C 5.08 0.04 0.57; C 4.41 0.16 1.89; C 7.37 7.78 0.62; C 6.79 8.01 1.98; C 2.41 2.62 0.65; C 1.63 2.73 1.92; C 9.66 9.61 1.06; C 10.24 9.49 2.43; C 5.67 3.52 0.88; C 6.16 3.57 2.29; C 9.97 5.15 0.68; C 9.27 5.36 1.98; C 2.71 6.37 1.07; C 3.40 6.19 2.35"}}, {"copies": 8, "per_nm²": 7.6, "mean_of_all_copies_eV": {"rev-vdW-DF2": 2.39, "r²SCAN+rVV10": 2.54, "optB88-vdW": 2.4, "RPBE": 3.21}, "in_rev-vdW-DF2": {"copies_by_their_bonds": {"C to 2 Ni and 1 Si": 6, "C to 3 Ni and 1 Si": 2}, "bonds_to_the_slab_Å": {"C–Ni": "1.87 to 2.03", "C–Si": "1.84 to 2.03"}, "to_the_nearest_other_copy_Å": "3.01 to 3.32", "mean_bader_charge_e": -0.89, "work_function_eV": 3.85, "largest_move_of_a_slab_atom_Å": 1.61, "the_last_copy_is_bonded": "C to 2 Ni and 1 Si", "the_last_copy's_wavenumbers_cm-1": "113 132 173 312 360 519 910 981 1039 1307 1384 1412 2884 2943 2949", "structure_Å": "C 8.14 7.02 1.05; C 7.83 7.04 2.52; C 3.30 1.91 1.05; C 2.98 1.92 2.52; C 5.19 9.78 1.04; C 5.16 9.42 2.50; C 0.35 4.67 1.04; C 0.32 4.31 2.50; C 7.34 3.69 -0.06; C 7.43 3.70 1.46; C 1.95 8.80 -0.06; C 2.04 8.82 1.46; C 3.38 4.92 0.89; C 3.90 5.46 2.19; C 8.22 10.03 0.89; C 8.75 10.57 2.19"}}, {"copies": 10, "per_nm²": 9.6, "mean_of_all_copies_eV": {"rev-vdW-DF2": 2.59, "r²SCAN+rVV10": 2.74, "optB88-vdW": 2.59, "RPBE": 3.48}, "in_rev-vdW-DF2": {"copies_by_their_bonds": {"C to 2 Ni and 1 Si": 8, "C to 2 Ni": 2}, "bonds_to_the_slab_Å": {"C–Ni": "1.79 to 2.07", "C–Si": "1.82 to 1.92"}, "to_the_nearest_other_copy_Å": "2.82 to 2.94", "mean_bader_charge_e": -0.78, "work_function_eV": 3.43, "largest_move_of_a_slab_atom_Å": 0.77, "the_last_copy_is_bonded": "C to 2 Ni", "the_last_copy's_wavenumbers_cm-1": "175 203 241 375 416 545 888 974 1126 1314 1383 1395 2900 2953 2970", "structure_Å": "C 6.16 6.41 0.11; C 5.70 6.89 1.43; C 5.40 3.79 1.14; C 5.65 4.13 2.57; C 0.00 8.90 1.14; C 0.25 9.24 2.57; C 1.32 1.30 0.11; C 0.85 1.77 1.43; C 2.63 4.16 1.54; C 2.48 3.99 3.01; C 10.22 5.04 0.61; C 9.50 5.32 1.89; C 5.37 -0.07 0.61; C 4.65 0.21 1.89; C 2.23 6.99 1.08; C 2.55 7.26 2.51; C 7.62 1.88 1.08; C 7.94 2.15 2.51; C 7.47 9.27 1.54; C 7.32 9.10 3.01"}}, {"copies": 11, "per_nm²": 10.5, "mean_of_all_copies_eV": {"rev-vdW-DF2": 2.78, "r²SCAN+rVV10": 2.93, "optB88-vdW": 2.78, "RPBE": 3.71}, "in_rev-vdW-DF2": {"copies_by_their_bonds": {"C to 2 Ni and 1 Si": 6, "C to 2 Ni": 2, "C to 2 Ni and 2 Si": 2, "C to 3 Ni and 1 Si": 1}, "bonds_to_the_slab_Å": {"C–Ni": "1.78 to 2.17", "C–Si": "1.83 to 2.04"}, "to_the_nearest_other_copy_Å": "2.52 to 2.87", "mean_bader_charge_e": -0.89, "work_function_eV": 3.39, "largest_move_of_a_slab_atom_Å": 1.14, "the_last_copy_is_bonded": "C to 2 Ni and 1 Si", "the_last_copy's_wavenumbers_cm-1": "232 267 333 348 493 519 959 986 1076 1336 1406 1433 2907 2952 2987", "structure_Å": "C 1.99 10.13 0.05; C 2.48 9.74 1.39; C 2.85 3.88 1.65; C 2.69 3.61 3.10; C -0.17 8.61 1.22; C -0.07 8.99 2.67; C 10.21 5.46 0.62; C 9.38 5.31 1.88; C 5.74 0.75 0.67; C 5.26 1.00 2.10; C 5.62 3.93 1.10; C 5.92 4.39 2.49; C 7.48 9.05 1.57; C 7.18 8.89 3.01; C 0.42 2.46 -0.16; C 0.72 2.01 1.24; C 7.97 1.84 1.15; C 8.31 2.02 2.59; C 4.64 7.77 0.09; C 5.13 7.25 1.38; C 2.28 6.71 1.29; C 2.54 6.81 2.77"}}], "denser_layers": "With 12 copies DFT's relaxations left no such layer: two copies came within bonding distance (1 start). So the last row is where the search ended, and a real layer may saturate before or after it.", "unevenness": "In rev-vdW-DF2 these counts lie above patches of a thinner and a denser layer: 4 (0.17 eV a cell), 6 (0.22 eV a cell), 7 (0.20 eV a cell). Either the copies gather into islands, or the denser layer rebuilds the face, or the cell or the search missed a lower arrangement.", "whether_the_methods_agree_on_further_copies": {"margin_eV": 0.05, "on_each_member's_sign": {"agree": 4, "disagree": 0}, "on_each_pair's_order": {"agree": 5, "disagree": 1}}, "doubts": ["Some of these results are doubtful; see the notes after them."], "notes_on_the_results": {"doubts": ["With 6, 8, 11 in the cell, atoms of the slab move by up to 1.6 Å, which the listed structures don't show. So those energies include a lifting of atoms or a rebuilding of the face, which wasn't searched for itself. They can lie several eV a cell above the lowest, so no further copy's energy is listed between such a row and the next."]}, "run_times": ["a search for a fragment's layers with the learned potential PET-MAD (132 atoms): 4,813 s on 16 vCPUs (AMD EPYC).", "anneals by molecular dynamics, and relaxations with a learned potential, and not DFT, 10 runs (77 to 132 atoms): 72 to 132 s each on one shared H100.", "relaxations with a learned potential, and not DFT, 10 runs (77 to 132 atoms): 1 to 3 s each on one shared H100.", "rev-vdW-DF2 relaxation of a slab in our DFT code, 39 runs (72 to 132 atoms): 23 to 496 s each on 16 vCPUs (AMD EPYC, Intel Xeon).", "rev-vdW-DF2 single point on a slab in our DFT code, with a search for lower electronic states, 11 runs (72 to 127 atoms): 17 to 453 s each on 16 vCPUs (AMD EPYC).", "r²SCAN+rVV10 single point on a slab in our DFT code, with a search for lower electronic states, 10 runs (72 to 127 atoms): 100 to 254 s each on 16 vCPUs (AMD EPYC).", "optB88-vdW single point on a slab in our DFT code, with a search for lower electronic states, 10 runs (72 to 127 atoms): 37 to 80 s each on 16 vCPUs (AMD EPYC).", "RPBE single point on a slab in our DFT code, with a search for lower electronic states, 10 runs (72 to 127 atoms): 30 to 67 s each on 16 vCPUs (AMD EPYC).", "rev-vdW-DF2 force constants of an adsorbate by finite differences in our DFT code, 9 runs (77 to 127 atoms): 519 to 700 s each on 16 vCPUs (AMD EPYC)."]}